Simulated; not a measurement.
{"formula": "KAgBr6", "space_group": "P-1", "property": "orbital make-up of the electronic states", "method": {"name": "r²SCAN+rVV10, with Löwdin's projections of the states", "program": "our DFT code", "known_error": "In our tests on 61 crystals, our DFT code and VASP agreed within 0.05 eV on a centre and 1 point on a share nine times in ten, but another choice of orbitals often changes a share by 10 to 60% of itself, and typically moves a centre by 0.1 eV, or by 0.3 for an early metal's d and 0.7 for a metal's p."}, "notes": ["Our DFT code projects the states on free atoms' orbitals, made orthogonal by Löwdin's method, and our own script averages over energy, so counts and shares are approximate.", "A shell's centre is the mean energy of the middle 80% of its filled states, over all its element's atoms, and its marks are the means around their 10% and 90% points. Its count includes its share of the bonds, so a formally empty shell has one too.", "Energies are from the valence-band top, and states are counted down to −12 eV, or −17 for K 3p and Br 4p. A shell may have gaps between its marks, so its centre is a mean and needn't be a level. Weight in a distant band can pull a mark far out, and the centre too.", "The shares of the highest filled and the lowest empty state are means over any states that are degenerate with them. Those within 0.3 eV can differ, since a flatter band nearby can outweigh that state.", "The rest of the states lies in shells that aren't named, such as most elements' outer s, or in no orbital, as between the atoms. Most metals' empty p shells aren't projected on, so their neighbours' counts and shares take in part of that weight.", "These states are calculated without spin–orbit coupling, which would split Br 4p.", "The remaining notes are on the crystal's structure and ground state.", "r²SCAN+rVV10 puts Cu's and Ag's filled d levels too high, so such a compound's gap is typically 1 to 2 eV too narrow, and can close."], "caution": "The crystal's structure or ground state is in some doubt; see the notes after the results.", "structure": {"cell": {"a": 5.227, "b": 7.898, "c": 8.189, "alpha": 117.15, "beta": 99.54, "gamma": 108.15}, "sites": [["K", "1a", 0, 0, 0], ["Ag", "1h", 0.5, 0.5, 0.5], ["Br", "2i", 0.1007, 0.5685, 0.9091], ["Br", "2i", 0.1982, 0.0747, 0.4612], ["Br", "2i", 0.3428, 0.7698, 0.7025]], "relaxed_in": "r²SCAN+rVV10", "starting_structure": "a calculated one from the Alexandria database"}, "values": {"filled_shells": {"K 3p": {"electrons_per_atom": 6.0, "centre_eV": -12.83, "lower_mark_eV": -12.9, "upper_mark_eV": -12.8}, "Ag 4d": {"electrons_per_atom": 9.8, "centre_eV": -2.64, "lower_mark_eV": -3.9, "upper_mark_eV": -1.2}, "Br 4p": {"electrons_per_atom": 5.2, "centre_eV": -2.3, "lower_mark_eV": -4.8, "upper_mark_eV": -0.8}}, "shares_within_0.3_eV_of_the_valence_band_top_percent": {"Br 4p": 75, "Ag 4d": 22, "the rest": 4}, "shares_within_0.3_eV_of_the_conduction_band_bottom_percent": {"Br 4p": 91, "Ag 4d": 2, "the rest": 7}, "shares_of_the_highest_filled_state_percent": {"Br 4p": 79, "Ag 4d": 19, "the rest": 2}, "shares_of_the_lowest_empty_state_percent": {"Br 4p": 93, "the rest": 7}}, "ground_state": {"method": "r²SCAN+rVV10", "program": "our DFT code", "energy_above_hull_meV_per_atom": 82, "magnetic_order": "none"}, "notes_on_the_results": {"notes": ["The highest energy at which K 3p holds most of the states is −12.74 eV, and the next band begins 7.15 eV above that.", "The remaining notes are on the crystal's structure and ground state.", "The crystal's relaxation moved far from the starting structure."]}, "run_times": {"this_property": ["Our DFT code, r²SCAN+rVV10 single point with density of states (8 atoms, 96 k-points, 768-point k-mesh for the density of states): 36 s on 16 vCPUs (Intel Xeon)."]}}